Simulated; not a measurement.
{"formula": "Zr5O2N5", "space_group": "Cm", "property": "orbital make-up of the electronic states", "method": {"name": "r²SCAN, with Löwdin's projections of the states", "program": "our DFT code", "known_error": "In our tests on 61 crystals, our DFT code and VASP agreed within 0.05 eV on a centre and 1 point on a share nine times in ten, but another choice of orbitals often changes a share by 10 to 60% of itself, and typically moves a centre by 0.1 eV, or by 0.3 for an early metal's d and 0.7 for a metal's p."}, "notes": ["Our DFT code projects the states on free atoms' orbitals, made orthogonal by Löwdin's method, and our own script averages over energy, so counts and shares are approximate.", "A shell's centre is the mean energy of the middle 80% of its filled states, over all its element's atoms, and its marks are the means around their 10% and 90% points. Its count includes its share of the bonds, so a formally empty shell has one too.", "What a shell has below the lowest energy that is counted, as in the 2s bands of N, O and F, is left out, so its count can be short.", "Energies are from the Fermi level, and states are counted down to −12 eV. A shell may have gaps between its marks, so its centre is a mean and needn't be a level. Weight in a distant band can pull a mark far out, and the centre too.", "Densities of states are of both spins, and are converged to about 5%, except beside narrow peaks and in dips. Those at the Fermi level are averaged over about 0.1 eV, so beside a steep edge they take in its tail.", "The rest of the states lies in shells that aren't named, such as most elements' outer s, or in no orbital, as between the atoms. Most metals' empty p shells aren't projected on, so their neighbours' counts and shares take in part of that weight."], "caution": "The crystal's structure or ground state is in some doubt; see the notes after the results.", "structure": {"cell": {"a": 10.487, "b": 3.098, "c": 18.397, "beta": 105.9}, "sites": [["Zr", "2a", 0, 0, 0], ["Zr", "2a", 0.0016, 0, 0.5051], ["Zr", "2a", 0.1839, 0, 0.3896], ["Zr", "2a", 0.1929, 0, 0.8907], ["Zr", "2a", 0.2908, 0, 0.1031], ["Zr", "2a", 0.3009, 0, 0.601], ["Zr", "2a", 0.4065, 0, 0.3099], ["Zr", "2a", 0.4172, 0, 0.8124], ["Zr", "2a", 0.5989, 0, 0.6952], ["Zr", "2a", 0.6076, 0, 0.2023], ["O", "2a", 0.2577, 0, 0.7082], ["O", "2a", 0.3457, 0, 0.4954], ["O", "2a", 0.3485, 0, 0.9968], ["O", "2a", 0.9543, 0, 0.1258], ["N", "2a", 0.0359, 0, 0.2778], ["N", "2a", 0.0423, 0, 0.7785], ["N", "2a", 0.2522, 0, 0.2068], ["N", "2a", 0.5679, 0, 0.9239], ["N", "2a", 0.564, 0, 0.4263], ["N", "2a", 0.6401, 0, 0.0723], ["N", "2a", 0.6436, 0, 0.5753], ["N", "2a", 0.7985, 0, 0.3521], ["N", "2a", 0.8111, 0, 0.8558], ["N", "2a", 0.9571, 0, 0.6283]], "relaxed_in": "r²SCAN", "starting_structure": "a calculated one from the Materials Project"}, "values": {"filled_shells": {"Zr 4d": {"electrons_per_atom": 2.0, "centre_eV": -4.73, "lower_mark_eV": -6.8, "upper_mark_eV": -2.0}, "O 2p": {"electrons_per_atom": 4.9, "centre_eV": -5.82, "lower_mark_eV": -7.1, "upper_mark_eV": -3.6}, "N 2p": {"electrons_per_atom": 4.1, "centre_eV": -4.08, "lower_mark_eV": -6.0, "upper_mark_eV": -2.5}}, "states_at_the_fermi_level_per_eV_per_atom": 0.087, "mean_states_per_eV_per_atom_in_ranges_from_the_fermi_level": {"−1.5 to 0 eV": 0.055, "−0.3 to 0 eV": 0.087, "0 to 0.3 eV": 0.097, "0 to 1.5 eV": 0.23}, "shares_at_the_fermi_level_percent": {"Zr 4d": 75, "N 2p": 19, "O 2p": 3, "the rest": 3}, "states_at_the_fermi_level_per_eV_per_atom_of_its_element": {"Zr 4d": 0.16, "O 2p": 0.016, "N 2p": 0.04}}, "ground_state": {"method": "r²SCAN", "program": "our DFT code", "energy_above_hull_meV_per_atom": 64, "magnetic_order": "none"}, "notes_on_the_results": {"notes": ["Within 1.5 eV of the Fermi level the density of states, per eV and atom and averaged over about 0.1 eV, is highest (0.38) at the upper end of that range. Within 1.5 eV of the Fermi level it is lowest (0.017) at −1.40 eV.", "The remaining notes are on the crystal's structure and ground state.", "Another structure of this formula, one from the Materials Project in space group C2/m, lies 7 meV per atom below the crystal."]}, "run_times": {"this_property": ["Our DFT code, r²SCAN single point with density of states (24 atoms, 12×12×12 k-mesh, 22×22×22 k-mesh for the density of states): 26 min on 16 vCPUs (AMD EPYC)."]}}